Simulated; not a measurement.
{"formula": "K4IBr2Cl", "space_group": "Imma", "property": "relaxed structure and formation energy", "method": {"name": "r²SCAN+rVV10", "program": "dft"}, "notes": ["A learned potential took the relaxation's first steps, and DFT finished it. No distortion of lower symmetry was looked for, except any that an order of spins or orbitals brings, so the crystal may be unstable against one.", "The values with spin–orbit coupling rest on a further run, with no atom moved. All the others leave it out.", "The hull is built from a list of measured and predicted phases of these elements, in the same method. Most of those were relaxed by a learned potential and then loosely by DFT, which in a few left the potential's cell as it was.", "A label such as K1 counts that element's sites, in the structure's order.", "The formation energy is relative to bcc K, solid I₂, solid Br₂ and Cl₂ molecules.", "Our list of phases has no other structure of this formula, so none was compared.", "The gap of a halide in r²SCAN+rVV10 is typically 25 to 35% too narrow, by our tests.", "With spin–orbit coupling a gap in r²SCAN+rVV10 is usually too narrow, so it needn't be nearer the real one than the gap without."], "values": {"formation_energy_eV_per_atom": -1.965, "energy_above_hull_meV_per_atom": 20, "cohesive_energy_eV_per_atom": 3.14, "band_gap_eV": 4.64, "gap_is_direct": true, "least_direct_gap_eV": 4.64, "density_g_per_cm3": 2.77, "volume_Å3_per_atom": 35.91, "magnetic_order": "none", "formation_energy_with_spin_orbit_eV_per_atom": -1.96, "band_gap_with_spin_orbit_eV": 4.43, "least_direct_gap_with_spin_orbit_eV": 4.43, "dimensions_of_bonding": 3, "is_polar": false, "nearest_neighbours_Å": {"K–Br": 3.22, "K–Cl": 3.24, "K–I": 3.38}, "neighbours": {"K1": "3 Br (2 at 3.22 and 1 at 3.36 Å), 1 Cl at 3.24 Å and 2 I at 3.38 Å [KBr₃ClI₂ octahedron]", "K2": "3 Br (1 at 3.22 and 2 at 3.35 Å), 2 Cl at 3.25 Å and 1 I at 3.38 Å [KBr₃Cl₂I octahedron]", "I": "6 K at 3.38 Å", "Br1": "6 K (4 at 3.35 and 2 at 3.36 Å)", "Br2": "6 K at 3.22 Å", "Cl": "6 K (2 at 3.24 and 4 at 3.25 Å)"}, "lowest_mixture_of_other_formulas": [{"formula": "KBr", "space_group": "Fm-3m", "share_of_atoms": 0.5, "formation_energy_eV_per_atom": -1.979, "structure_is_from": "the Materials Project"}, {"formula": "KCl", "space_group": "Fm-3m", "share_of_atoms": 0.25, "formation_energy_eV_per_atom": -2.288, "structure_is_from": "the Materials Project"}, {"formula": "KI", "space_group": "Fm-3m", "share_of_atoms": 0.25, "formation_energy_eV_per_atom": -1.693, "structure_is_from": "the Materials Project"}], "energy_above_that_mixture_meV_per_atom": 20}, "structure": {"cell": {"a": 9.333, "b": 9.329, "c": 13.196}, "sites": [["K", "8h", 0, 0.0123, 0.7455], ["K", "8i", 0.2421, 0.25, 0.5058], ["I", "4c", 0.25, 0.25, 0.25], ["Br", "4a", 0, 0, 0], ["Br", "4d", 0.25, 0.25, 0.75], ["Cl", "4b", 0, 0, 0.5]], "relaxed_in": "r²SCAN+rVV10", "before_relaxation": {"source": "a calculated one from the Alexandria database", "space_group": "Imma", "cell": {"a": 9.478, "b": 9.614, "c": 13.511}, "sites": [["K", "8h", 0, 0.0125, 0.7457], ["K", "8i", 0.2437, 0.25, 0.5055], ["I", "4c", 0.25, 0.25, 0.25], ["Br", "4a", 0, 0, 0], ["Br", "4d", 0.25, 0.25, 0.75], ["Cl", "4b", 0, 0, 0.5]]}}, "notes_on_the_results": {"notes": ["No moments survive from a start with parallel spins.", "The band gap is direct, at Γ."], "on_the_method": {"known_error": "On compounds with a large volume per atom in our tests, it missed measured formation enthalpies by 0.06 eV per atom and volumes by 1.7% on average. Its competing phases and elements may have used any of our builds. Put on one zero, their energies agreed within 0.13 meV per atom in nine of ten, but about one magnetic run in fifty ended in another state."}}, "run_times": {"relaxation_and_ground_state": ["The learned potential PET-MAD, first guess at the structure, which DFT may not use (16 atoms): 12 s on 4 vCPUs (Intel Xeon).", "r²SCAN+rVV10 single point, 2 runs (16 atoms, 16 k-points): 15 s and 24 s (spin-polarised) on 4 vCPUs (Intel Xeon).", "r²SCAN+rVV10 relaxation, 2 runs (16 atoms): 9 s (16 k-points, 5 steps) and 16 s (72 k-points, 2 steps) on 16 vCPUs (Intel Xeon).", "r²SCAN+rVV10 single point with band energies (16 atoms, 16 k-points, bands at 55 k-points): 15 s on 16 vCPUs (Intel Xeon).", "r²SCAN+rVV10 single point with band energies (16 atoms, 16 k-points, bands at 4 k-points): 14 s on 4 vCPUs (Intel Xeon).", "r²SCAN+rVV10+SOC single point with band energies, 2 runs (16 atoms, 16 k-points): 12 s (with a search for the band edges over many further k-points) and 20 s (bands at 10 k-points) on 16 vCPUs.", "Together these used 24 vCPU-minutes."]}}